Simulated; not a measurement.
{"formula": "BaZr0.75Bi0.25O3", "space_group": "Pm-3m", "property": "random alloy", "of": {"alloy": "BaZr1-xBixO3", "x": 0.25}, "method": {"name": "r²SCAN on a special quasirandom cell of 80 atoms, at 0 K and without the entropy of mixing; the gap is HSE06's without spin–orbit coupling, from that cell's highest filled level to its lowest empty one", "program": "The DFT code, and icet 4.0 for the arrangement", "known_error": "In our tests on 150 semiconductors to which it gave 1 to 4 eV, HSE06 missed the measured gap by 0.3 eV on average, and was up to about 1 eV too narrow in ionic ones."}, "notes": ["The gap is that of one small arrangement, whose outermost levels may lie on a few atoms, so it can differ in a larger cell.", "Zr and Bi differ by an odd number of valence electrons. The cell has no spin and no defect to compensate that, where a real alloy may trap or compensate its carriers.", "In our tests two codes' mixing energies differed by up to 1.3 meV per atom, which here would be 0.03 eV in the interaction parameter.", "Neither end member was found to have moments, and the cell was calculated without spin.", "Spin–orbit coupling is left out, which may narrow the gap.", "The cell holds only 4 Bi atoms, so it is a rough stand-in for a random alloy.", "The distances are means over each shared site's 6 nearest atoms."], "values": {"band_gap_eV": 1.37, "mixing_energy_meV_per_atom": 14.9, "interaction_parameter_eV_per_shared_site": 0.398, "formation_energy_eV_per_atom": -3.174, "density_g_per_cm3": 6.66, "volume_Å3_per_atom": 15.27, "volume_above_vegards_law_percent": -0.3, "mean_nearest_neighbour_distances_Å": {"Zr–O": 2.11, "Bi–O": 2.2}}, "structure": {"cell": {"a": 4.242}, "sites": [["Ba", "1a", 0, 0, 0], [{"Zr": 0.75, "Bi": 0.25}, "1b", 0.5, 0.5, 0.5], ["O", "3c", 0, 0.5, 0.5]], "relaxed_in": "r²SCAN", "starting_structure": "one between the relaxed BaZrO3 and BaBiO3, both begun in the structure of BaZrO3, which is a measured one from the Crystallography Open Database"}, "ground_state": {"method": "r²SCAN", "program": "dft", "energy_above_hull_meV_per_atom": 22}, "notes_on_the_results": {"notes": ["By a learned potential, BaBiO3 would distort in this structure and gain 30 meV per atom. Its energy and volume leave that out, while the alloy's cell was free to distort, so the mixing energy may be too low, and the departure from Vegard's law may be the distortion's.", "Among measured and predicted phases the hull is of BaZrO3 (Pm-3m) and BaBiO3 (C2/m), and lies 7 meV per atom below the end members in this structure, from which the mixing energy is taken.", "The structure is the supercell's average, in BaZrO3's symmetry, and the atoms lie up to 0.53 Å from its sites. A learned potential took the relaxation's first steps, and DFT finished it.", "The formation energy is relative to bcc Ba, ω-Zr (lower in r²SCAN than its usual form), rhombohedral Bi and O₂ molecules."]}, "run_times": {"this_property": ["r²SCAN single point, 2 runs (5 atoms): 3 s (500 k-points) and 4 s (128 k-points, spin-polarised) on 4 vCPUs (AMD EPYC).", "r²SCAN relaxation (5 atoms, 128 k-points, 4 steps): 3 s on 4 vCPUs (AMD EPYC).", "r²SCAN single point with band energies, 2 runs (5 atoms, 128 k-points): 2 s (bands at 4 k-points) and 9 s (bands at 49 k-points) on 4 vCPUs.", "The learned potential PET-MAD, first guess at the structure, which DFT may not use (5 atoms): 8 s on 4 vCPUs (AMD EPYC).", "r²SCAN single point, 5 runs (5 atoms): from 4 s (128 k-points, spin-polarised) to 6 s (108 k-points, spin-polarised) on 4 vCPUs (Intel Xeon), summing to 23 s.", "r²SCAN single point (80 atoms, 108 k-points): 3.8 min on 16 vCPUs (Intel Xeon).", "r²SCAN relaxation, 3 runs (5 atoms): from 6 s (256 k-points, 2 steps) to 8 s (500 k-points, 4 steps) on 4 vCPUs (Intel Xeon), summing to 21 s.", "r²SCAN relaxation (80 atoms, 48 k-points, 7 steps): 9.0 min on 16 vCPUs (Intel Xeon).", "r²SCAN single point with band energies (5 atoms, 9×9×9 k-mesh, bands at 118 k-points): 5 s on 4 vCPUs (Intel Xeon).", "r²SCAN single point with band energies, 3 runs (80 atoms, 3×3×3 k-mesh): from 3.2 min (bands at 30 k-points) to 8.6 min (bands at 120 k-points) on 16 vCPUs (Intel Xeon), summing to 16 min.", "The learned potential PET-MAD, relaxations of the shaken end members, with the choice of their supercell (80 atoms): 2.6 min on 4 vCPUs (AMD EPYC).", "icet and the learned potential PET-MAD, search for a special quasirandom structure, and its relaxation to start DFT from (80 atoms): 1.7 min on 4 vCPUs (AMD EPYC).", "HSE06 single point with band energies (80 atoms, 4 k-points, bands at 3 k-points): 3.6 min on 32 vCPUs (Intel Xeon).", "Together these used 10 vCPU-hours.", "Its runs, timed or not, include those on its pure end members."]}}